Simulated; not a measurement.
{"formula": "Rb2ScInBr6", "space_group": "R-3", "property": "electric field gradients and quadrupole couplings", "method": {"name": "r²SCAN+rVV10", "program": "dft", "known_error": "In our tests on 74 crystals, 83 quadrupole couplings of various elements lay typically 10% from the measured ones, and within 25% four times in five, though small ones can be far off."}, "notes": ["The gradients are for atoms at rest. Vzz is the tensor's principal value of largest size. A coupling is the size of eQVzz/h, for the isotope's tabulated quadrupole moment Q (Stone, IAEA, INDC(NDS)-0833, 2021).", "Spin–orbit coupling is left out, which can move the gradients at and beside In. In our tests it moved some heavy elements' by next to nothing, and Bi's in Bi₂Se₃ by over half.", "The remaining notes are on the crystal's structure and ground state.", "The gap of a halide in r²SCAN+rVV10 is typically 25 to 35% too narrow, by our tests."], "structure": {"cell": {"a": 8.236, "c": 17.968}, "sites": [["Rb", "6c", 0, 0, 0.2485], ["Sc", "3a", 0, 0, 0], ["In", "3b", 0, 0, 0.5], ["Br", "18f", 0.0449, 0.4363, 0.7508]], "relaxed_in": "r²SCAN+rVV10", "starting_structure": "a calculated one from the Alexandria database"}, "values": {"sites": {"Rb": {"Vzz_1e21_V_per_m2": 2.03, "asymmetry": 0.0, "isotope": "87Rb", "quadrupole_coupling_size_MHz": 6.57, "highest_NQR_line_MHz": 3.28}, "Sc": {"Vzz_1e21_V_per_m2": 0.26, "asymmetry": 0.0, "isotope": "45Sc", "quadrupole_coupling_size_MHz": 1.41, "highest_NQR_line_MHz": 0.302}, "In": {"Vzz_1e21_V_per_m2": 2.34, "asymmetry": 0.0, "isotope": "115In", "quadrupole_coupling_size_MHz": 43.8, "highest_NQR_line_MHz": 7.29}, "Br": {"Vzz_1e21_V_per_m2": 13.3, "asymmetry": 0.1, "Vzz_axis": "towards a neighbouring Sc", "isotope": "79Br", "quadrupole_coupling_size_MHz": 99.4, "highest_NQR_line_MHz": 49.8}}}, "ground_state": {"method": "r²SCAN+rVV10", "program": "dft", "energy_above_hull_meV_per_atom": 36, "magnetic_order": "none"}, "notes_on_the_results": {"notes": ["Among the atoms of Br, Vzz lies along 3 different directions.", "By Löwdin's projections, Br's p orbital along the axis of Vzz holds 1.74 electrons, and the two across it 1.90 each on average. These counts move charge from anions to cations, so they compare only between sites with like neighbours, and to about 0.03 electron. In our tests an imbalance of under 0.2 electron followed the gradient poorly."]}, "run_times": {"this_property": ["r²SCAN+rVV10 single point with electric field gradients (10 atoms, 5×5×5 k-mesh): 16 s on 4 vCPUs (Intel Xeon).", "r²SCAN+rVV10 single point (10 atoms, 5×5×5 k-mesh): 20 s on 4 vCPUs (Intel Xeon).", "Together these used 2.4 vCPU-minutes."]}}